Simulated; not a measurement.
{"formula": "C2H6Cl3O2Ta", "space_group": "P-1", "property": "band gap", "method": {"name": "HSE06, without phonons or spin–orbit coupling, but for the values that name the coupling", "program": "dft", "known_error": "In our tests on crystals of molecules or rare-gas atoms, HSE06's gap was 2 to 4.6 eV narrower than our G₀W₀'s and 3.8 narrower than one measured band gap, though 0.3 above one edge of absorption."}, "notes": ["HSE06's band edges were sought on its k-mesh, at points where the ground state's bands lie at or near their edges, and where its own levels pointed to a narrower gap. So a place that symmetry doesn't fix is usually taken from those bands, and is only rough.", "The change that spin–orbit coupling makes to the gap is from HSE06 made self-consistent with it.", "Coordinates of k are in the reciprocal axes of the conventional cell."], "structure": {"cell": {"a": 8.13, "b": 8.972, "c": 10.435, "alpha": 76.77, "beta": 89.62, "gamma": 84.45}, "sites": [["Ta", "2i", 0.0462, 0.3034, 0.0297], ["Ta", "2i", 0.4422, 0.6938, 0.4482], ["H", "2i", 0.0399, 0.4033, 0.3166], ["H", "2i", 0.0049, 0.8769, 0.6253], ["H", "2i", 0.0881, 0.9612, 0.3185], ["H", "2i", 0.1, 0.4277, 0.7268], ["H", "2i", 0.1641, 0.6079, 0.7418], ["H", "2i", 0.2148, 0.0947, 0.3628], ["H", "2i", 0.3254, 0.4051, 0.2823], ["H", "2i", 0.3983, 0.0785, 0.8331], ["H", "2i", 0.3837, 0.5894, 0.2016], ["H", "2i", 0.4067, 0.9136, 0.0897], ["H", "2i", 0.4278, 0.0526, 0.1854], ["H", "2i", 0.4745, 0.5777, 0.7881], ["C", "2i", 0.0606, 0.5376, 0.7499], ["C", "2i", 0.0969, 0.0815, 0.3191], ["C", "2i", 0.4275, 0.477, 0.2618], ["C", "2i", 0.4673, 0.9362, 0.1754], ["O", "2i", 0.0012, 0.5116, 0.8839], ["O", "2i", 0.0862, 0.1687, 0.188], ["O", "2i", 0.4206, 0.8305, 0.2888], ["O", "2i", 0.4926, 0.494, 0.3861], ["Cl", "2i", 0.0631, 0.1521, 0.875], ["Cl", "2i", 0.162, 0.6475, 0.448], ["Cl", "2i", 0.24, 0.7254, 0.9568], ["Cl", "2i", 0.2756, 0.2644, 0.5512], ["Cl", "2i", 0.3284, 0.339, -0.0009], ["Cl", "2i", 0.3819, 0.85, 0.5966]], "relaxed_in": "r²SCAN+rVV10", "starting_structure": "a measured one from the Crystallography Open Database"}, "values": {"band_gap_eV": 4.43, "gap_type": "indirect", "valence_top_at": "zone-boundary point k = (0, 0.5, 0)", "conduction_bottom_at": "zone-boundary point k = (0.5, 0, −0.5)", "least_direct_gap_eV": 4.49, "least_direct_gap_at": "near k = (0, 0.44, −0.11)", "band_gap_with_spin_orbit_eV": 4.4, "least_direct_gap_with_spin_orbit_eV": 4.46}, "ground_state": {"method": "r²SCAN+rVV10", "program": "dft", "energy_above_hull_meV_per_atom": 103, "band_gap_eV": 3.53, "band_gap_with_spin_orbit_eV": 3.5, "magnetic_order": "none"}, "run_times": {"this_property": ["HSE06 single point with band energies, 2 runs (56 atoms, 8 k-points): 39 s (bands at 6 k-points) and 55 s (bands at 2 k-points) on 32 vCPUs (Intel Xeon).", "HSE06+SOC single point with band energies (56 atoms, 8 k-points, bands at 2 k-points): 6.2 min on 32 vCPUs (Intel Xeon).", "Together these used 4.1 vCPU-hours."]}}